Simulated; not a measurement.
{"formula": "Ba2RhTiO6", "space_group": "Fm-3m", "property": "magnetocrystalline anisotropy and orbital moments", "method": {"name": "r²SCAN with spin–orbit coupling, by second variation with a local stand-in for r²SCAN's exchange–correlation kernel in the spins' response", "program": "dft", "known_error": "On 20 ferromagnetic metals in our tests, given their measured structures and orders, it had the measured easy direction for 15 and the anisotropy constant within a factor of two for 10, but another order can reverse its sign."}, "notes": ["These values belong to the calculated collinear order, which may well not be the real one, and another order would have others.", "The finest k-mesh has 343 points, with 80 empty bands and a smearing of 0.1 eV.", "By its cubic symmetry the crystal has no anisotropy of second order.", "The remaining notes are on the crystal's structure and ground state.", "Without a U, r²SCAN can turn an insulating oxide or halide with moments into a metal.", "r²SCAN can give a metal moments that are too large, or that the real one lacks, and can choose the wrong order."], "caution": "The crystal's structure or ground state is in some doubt; see the notes after the results.", "structure": {"cell": {"a": 7.989}, "sites": [["Ba", "8c", 0.25, 0.25, 0.25], ["Rh", "4a", 0, 0, 0], ["Ti", "4b", 0.5, 0.5, 0.5], ["O", "24e", 0.2526, 0, 0]], "relaxed_in": "r²SCAN", "starting_structure": "a calculated one from the Alexandria database"}, "values": {"anisotropy_constant_MJ_per_m3": null}, "ground_state": {"method": "r²SCAN", "program": "dft", "energy_above_hull_meV_per_atom": 12, "magnetic_order": "ferromagnetic"}, "notes_on_the_results": {"notes": ["None of the figures below is given as a value, since it is an oxide or a halide that comes out as a metal, which is often false and then spoils the anisotropy.", "Spin–orbit coupling is added to the collinear state by second variation. In r²SCAN the spin moments within atomic spheres are Rh 0.46, Ti −0.04, O 0.08 μB. The net spin moment gives μ₀M = 0.09 T.", "Orbital moments within atomic spheres, in second variation, with the spins along a, and positive where parallel to the atom's spin: Rh 0.059; O 0.005 μB.", "The remaining notes are on the crystal's structure and ground state.", "The Rh ions lie on a symmetry axis and, by a rough count from the net moment, may have their d level partly filled. Uniform strains that split it led to no clearly lower state, but no run started from a Jahn–Teller distortion that alternates from ion to ion. So r²SCAN could have missed a gap that needs such a distortion, or an order of the orbitals or charges.", "The ground state leaves out spin–orbit coupling, which is strong on Rh, and can change or remove the moments, and with them the order and any gap."]}, "run_times": {"this_property": ["r²SCAN single point with force-theorem magnetic anisotropy (10 atoms, 7×7×7 k-mesh, spin-polarised): 48 s on 4 vCPUs (Intel Xeon)."]}}